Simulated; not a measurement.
{"formula": "Ti2NbIn", "space_group": "P4/mmm", "property": "magnetic ground state among collinear orders", "method": {"name": "r²SCAN", "program": "dft", "known_error": "On metals with no moment on V to Ni or in an f shell in our tests, it told rightly whether a magnet has a net moment or is an antiferromagnet in 4 of 7, gave moments to 7 of 18 that have no magnetic order, and made weak magnets' moments several times too large. Its competing phases and elements may have used one too. Put on one zero, their energies agreed within 0.13 meV per atom in nine of ten, but about one magnetic run in fifty ended in another state."}, "notes": ["The moments are spins alone, and a site's is that within a sphere whose radius is about 0.4 of its atom's shortest bond."], "caution": "Some of these results are doubtful; see the notes after them.", "structure": {"cell": {"a": 3.361, "c": 6.491}, "sites": [["Ti", "2g", 0, 0, 0.2271], ["Nb", "1c", 0.5, 0.5, 0], ["In", "1d", 0.5, 0.5, 0.5]], "relaxed_in": "r²SCAN", "starting_structure": "a calculated one from the Open Quantum Materials Database"}, "values": {"magnetic_order": "antiferromagnetic", "kind_of_order_is_decided_in_this_method": false, "net_moment_μB_per_formula_unit": 0.0, "site_moments_μB": {"Ti": [0.33, -0.33]}}, "ground_state": {"method": "r²SCAN", "program": "dft", "energy_above_hull_meV_per_atom": 0}, "notes_on_the_results": {"notes": ["The magnetic order is undecided, since the lowest states are too close to rank with confidence. The values are for one of them. Spins are opposed in all of the Ti–Ti pairs at 2.95 Å and in all at 3.36 Å. The spins form alternating (112) layers, 1.9 Å apart. DFT often gives a metal weak moments that the real one lacks, so this one's may not be real.", "This is the lowest state found from seven collinear starts. With the two compared states relaxed and with the full k-points, this state lies 0.9 meV per Ti below the state without moments."]}}